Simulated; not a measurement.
{"formula": "Zr3IrPd2", "space_group": "Cmmm", "property": "orbital make-up of the electronic states", "method": {"name": "r²SCAN, with Löwdin's projections of the states", "program": "our DFT code", "known_error": "In our tests on 61 crystals, our DFT code and VASP agreed within 0.05 eV on a centre and 1 point on a share nine times in ten, but another choice of orbitals often changes a share by 10 to 60% of itself, and typically moves a centre by 0.1 eV, or by 0.3 for an early metal's d and 0.7 for a metal's p."}, "notes": ["Our DFT code projects the states on free atoms' orbitals, made orthogonal by Löwdin's method, and our own script averages over energy, so counts and shares are approximate.", "A shell's centre is the mean energy of the middle 80% of its filled states, over all its element's atoms, and its marks are the means around their 10% and 90% points. Its count includes its share of the bonds, so a formally empty shell has one too.", "Energies are from the Fermi level, and states are counted down to −12 eV, or −17 for Zr 4d. A shell may have gaps between its marks, so its centre is a mean and needn't be a level. Weight in a distant band can pull a mark far out, and the centre too.", "Densities of states are of both spins, and are converged to about 5%, except beside narrow peaks and in dips. Those at the Fermi level are averaged over about 0.1 eV, so beside a steep edge they take in its tail.", "The rest of the states lies in shells that aren't named, such as most elements' outer s, or in no orbital, as between the atoms. Most metals' empty p shells aren't projected on, so their neighbours' counts and shares take in part of that weight.", "These states are calculated without spin–orbit coupling, which would split Ir 5d."], "structure": {"cell": {"a": 4.731, "b": 14.935, "c": 3.122}, "sites": [["Zr", "2a", 0, 0, 0], ["Zr", "4i", 0, 0.3439, 0], ["Ir", "2c", 0.5, 0, 0.5], ["Pd", "4j", 0, 0.1859, 0.5]], "relaxed_in": "r²SCAN", "starting_structure": "a calculated one from the Alexandria database"}, "values": {"filled_shells": {"Zr 4d": {"electrons_per_atom": 3.0, "centre_eV": -2.62, "lower_mark_eV": -4.9, "upper_mark_eV": -0.3}, "Ir 5d": {"electrons_per_atom": 7.9, "centre_eV": -3.59, "lower_mark_eV": -4.8, "upper_mark_eV": -2.1}, "Pd 4d": {"electrons_per_atom": 9.2, "centre_eV": -3.65, "lower_mark_eV": -4.8, "upper_mark_eV": -2.2}}, "states_at_the_fermi_level_per_eV_per_atom": 0.91, "mean_states_per_eV_per_atom_in_ranges_from_the_fermi_level": {"−1.5 to 0 eV": 0.61, "−0.3 to 0 eV": 0.89, "0 to 0.3 eV": 0.88, "0 to 1.5 eV": 0.93}, "shares_at_the_fermi_level_percent": {"Zr 4d": 67, "Pd 4d": 12, "Ir 5d": 7, "the rest": 15}, "states_at_the_fermi_level_per_eV_per_atom_of_its_element": {"Zr 4d": 1.21, "Ir 5d": 0.39, "Pd 4d": 0.31}}, "ground_state": {"method": "r²SCAN", "program": "our DFT code", "energy_above_hull_meV_per_atom": 85, "magnetic_order": "none"}, "notes_on_the_results": {"notes": ["Within 1.5 eV of the Fermi level the density of states, per eV and atom and averaged over about 0.1 eV, is highest (1.06) at +1.00 eV. Within 1.5 eV of the Fermi level it is lowest (0.39) at −1.35 eV."]}, "run_times": {"this_property": ["Our DFT code, r²SCAN single point with density of states (6 atoms, 704 k-points, 4,725-point k-mesh for the density of states): 31 s on 16 vCPUs (AMD EPYC)."]}}